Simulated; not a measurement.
{"material": "amorphous SiO₂/largely crystalline HfO₂ with an oxide layer of 50% Dy and 50% Ti", "family": "dipole layers between amorphous silica and largely crystalline hafnia", "design": {"dopant": "Dy", "codopant": "Ti", "share": 50}, "added_cations_1e14_per_cm2": {"Dy": 3.63, "Ti": 3.63}, "method": "Learned potentials made this structure. NEP89 quenched the two films, and PET-MAD relaxed them, and then, with every mass set to 25 u, melted the middle of the stack at 5000 K, held it at 3200 K for 4.5 ps, cooled it to 1400 K in 9 ps and then to 100 K, and relaxed it. r²SCAN in our DFT code at 500 eV (PAW, Γ point, dipole correction) then relaxed it for up to 12 steps, towards 0.12 eV/Å. Atoms tagged 0 stayed where the potentials put them, and those tagged 2 moved as one body. The undoped stacks' and crystalline oxides' values were calculated beforehand in our DFT code, with the same PAW files. A threshold shift is the vacuum step of a blank, which is the same stack with a layer of HfO₂, less this stack's. The learned potential is poor for open 4f shells, so it melted Y in place of Dy, and only the DFT relaxation tells the two apart. There Dy is trivalent, with its 4f electrons held in the core, so their levels are left out of the gap.", "check_against_measurements": "This method missed its check: for six elements, differences between mean shifts were 0.32 V off, where 0.25 was allowed and predicting no change gives 0.44. That supports a large change's direction, and not its size. The other quantities are unchecked. Measured with Dy alone, in other stacks: about −0.25 V from a 1 nm cap, of which an unknown share reached the interface (Van Elshocht et al., Journal of Vacuum Science and Technology B 27, 209, 2009). Measured with Ti alone, in other stacks: about +0.25 V for 1 nm of its oxide (Maeng et al., Applied Physics Letters 96, 082905, 2010).", "limits": "There is no silicon channel, gate metal or fixed charge, and the layer was put at the interface by hand. The potentials have no explicit long-range electrostatics. PET-MAD's energies favour large dipoles more than r²SCAN's do, so it probably exaggerates differences between layers. The slab's free faces can set its gap. The melt's height is fixed by an assumed volume for each oxide, which the added thickness mostly repeats.", "note": "This is one small glass. Its step scatters from glass to glass by 0.6 to 1.2 V, depending on the layer, so only the mean of many is a prediction. A state's shares are as our DFT code divides it among the atoms, and another division would give other shares.", "caution": "Some of these results are doubtful; see the notes after them.", "zero_of_the_shifts": "The blank only adds HfO₂ to HfO₂, which should shift nothing, yet its vacuum step lies 0.26 ± 0.05 V from that of the stack with no layer, for an unknown cause. So the zero of these shifts is unsure by about that much, and those from the blank were mostly more negative than the measured ones. This layer's mean shift is negative from the blank and positive from the stack with no layer, so the calculation doesn't show which way it moves a threshold.", "threshold_shift_of_all_cells_V": {"mean": -0.219, "standard_error": 0.068, "cells": 127, "mean_from_the_stack_with_no_layer": 0.053}, "r2SCAN": {"vacuum_step_hafnia_less_silica_eV": -1.634, "slab_gap_eV": 3.369, "highest_filled_state_shares": {"Si": 0.02, "O": 0.95, "Hf": 0.02, "Dy": 0.01, "Ti": 0.01}, "lowest_empty_state_shares": {"Si": 0.0, "O": 0.26, "Hf": 0.02, "Dy": 0.01, "Ti": 0.71}, "threshold_shift_V": 0.672, "largest_force_left_eV_per_angstrom": 0.099, "dopants": {"Dy": {"effective_coordination_number": 5.85, "oxygen_bond_angstrom": 2.304, "share_of_its_oxygens_on_Si": 0.19, "share_of_its_oxygens_on_Hf": 0.71}, "Ti": {"effective_coordination_number": 4.9, "oxygen_bond_angstrom": 1.896, "share_of_its_oxygens_on_Si": 0.28, "share_of_its_oxygens_on_Hf": 0.61}}, "Si_O_Si_bridges": 44, "oxygens_on_one_Si": 8, "O_O_bonds": 0}, "structure_from_the_learned_potentials": {"cell_angstrom": [10.5, 10.5, 29.0], "elements": "Si O Si O O Si Si O Si O O O O Si O Si O O O O Si O Si O O Si Si Si O O O O Si O O Si O O O Si O O O Si O Si O O O O O O O Si Si O O O O O O O Si Si Si O Si O O Si O O Hf Hf Hf Hf Hf O O O Hf Hf O Hf Hf O O O O O O Hf O O O O O O Hf Hf O Hf O O O O O O Hf O O O Hf O Hf O Hf Hf O O O O O Hf O Hf O O O O O Hf Hf O Hf Hf O O O O O O O O Dy Ti Ti Dy O O Ti O O O O Dy O O Ti O O Dy O O O O", "tags": "1111001010010000000001011110000101010010101000101011001100011111111100112221222221112211211212121111121211121212221211212212121212211221211121221111111111111111111111", "positions_angstrom": [[7.219, 4.798, 9.041], [4.239, 4.855, 15.101], [9.39, 1.142, 13.826], [8.475, 4.227, 13.9], [0.617, 8.298, 5.707], [5.634, 7.336, 8.388], [5.732, 4.559, 11.399], [6.863, 6.361, 8.837], [8.918, 9.966, 11.247], [8.092, 10.269, 7.783], [0.619, 5.64, 5.843], [4.812, 7.987, 9.608], [3.835, 1.949, 5.217], [0.667, 4.243, 6.673], [4.625, 6.351, 7.562], [8.202, 0.136, 6.189], [4.425, 3.103, 7.458], [7.179, 9.641, 5.377], [0.771, 4.534, 8.271], [8.822, 2.155, 8.418], [4.677, 1.736, 8.297], [6.051, 4.054, 9.881], [8.435, 2.931, 7.051], [2.121, 8.568, 9.759], [6.261, 6.085, 11.528], [3.009, 5.738, 11.55], [3.084, 0.88, 10.776], [1.352, 7.004, 6.303], [7.817, 1.752, 6.066], [5.42, 7.312, 5.216], [9.778, 3.491, 6.351], [10.121, 9.439, 10.256], [3.579, 0.453, 5.86], [0.343, 4.827, 14.659], [2.006, 3.444, 6.24], [3.553, 8.442, 10.521], [9.753, 10.49, 5.709], [1.272, 7.04, 7.936], [3.452, 7.31, 11.692], [5.799, 8.831, 5.782], [3.841, 9.919, 11.128], [2.869, 7.014, 5.754], [2.215, 0.568, 16.356], [7.788, 0.97, 8.832], [6.238, 1.427, 8.621], [0.658, 9.84, 6.205], [8.503, 4.717, 10.024], [2.009, 0.063, 5.65], [10.426, 6.367, 10.087], [0.725, 9.852, 7.814], [8.07, 0.547, 10.356], [7.841, 8.867, 11.764], [3.978, 0.544, 7.438], [3.627, 3.347, 6.063], [9.484, 5.491, 11.055], [1.68, 0.579, 9.989], [5.976, 8.555, 7.375], [4.214, 4.76, 5.464], [7.401, 4.099, 7.574], [2.22, 5.37, 12.914], [8.845, 6.399, 12.218], [3.97, 1.767, 9.75], [10.025, 4.053, 13.481], [1.106, 5.908, 9.091], [7.237, 3.187, 13.801], [4.152, 4.613, 11.565], [0.997, 9.722, 9.427], [10.302, 4.372, 11.925], [4.566, 9.791, 5.299], [4.319, 6.324, 5.959], [10.44, 2.473, 13.715], [2.346, 5.607, 10.075], [6.892, 4.426, 22.253], [9.48, 2.673, 23.351], [4.229, 9.675, 23.344], [2.766, 4.598, 18.371], [9.482, 9.673, 23.349], [8.333, 0.926, 23.777], [5.483, 6.174, 21.768], [2.761, 6.175, 21.964], [1.646, 4.426, 22.255], [5.509, 6.084, 19.469], [4.21, 4.419, 19.875], [0.149, 2.631, 19.647], [9.479, 6.172, 23.351], [5.523, 4.429, 23.728], [9.317, 7.633, 19.326], [4.152, 6.117, 17.961], [0.273, 7.928, 23.717], [1.382, 0.781, 20.109], [6.426, 3.282, 15.18], [1.646, 7.926, 22.248], [1.786, 4.361, 16.517], [8.331, 4.426, 23.779], [1.487, 9.565, 14.268], [0.272, 4.421, 23.725], [4.906, 0.862, 15.442], [9.422, 0.963, 19.911], [1.702, 8.832, 15.971], [2.528, 0.596, 18.417], [4.13, 1.091, 19.701], [6.895, 7.921, 22.249], [6.834, 2.751, 18.145], [2.758, 2.678, 21.967], [6.734, 0.976, 20.131], [2.228, 6.678, 15.447], [6.747, 4.446, 20.06], [0.234, 2.668, 21.769], [5.329, 2.762, 19.577], [8.013, 6.172, 21.957], [6.108, 8.004, 19.917], [5.48, 2.684, 21.768], [6.896, 0.926, 22.249], [2.758, 9.677, 21.956], [10.404, 9.501, 19.591], [5.522, 0.927, 23.716], [8.079, 1.039, 18.425], [5.414, 9.922, 19.611], [8.332, 7.919, 23.777], [1.496, 4.412, 20.064], [8.008, 2.678, 21.963], [3.082, 7.93, 23.774], [1.197, 9.569, 18.071], [4.229, 2.677, 23.354], [1.236, 7.932, 20.218], [1.643, 0.926, 22.25], [4.19, 3.06, 17.706], [3.082, 0.924, 23.775], [2.783, 2.742, 14.793], [0.231, 9.677, 21.764], [5.523, 7.926, 23.72], [4.588, 2.884, 15.765], [8.085, 4.348, 18.324], [3.082, 4.429, 23.785], [4.231, 6.176, 23.353], [0.172, 6.24, 19.73], [5.482, 9.672, 21.761], [4.026, 9.594, 18.124], [9.477, 4.44, 19.737], [6.926, 6.008, 17.994], [0.238, 6.171, 21.77], [1.615, 2.482, 18.24], [0.272, 0.921, 23.723], [8.005, 9.673, 21.967], [8.338, 7.77, 17.31], [2.447, 4.919, 14.664], [7.255, 7.246, 12.502], [4.891, 6.888, 15.658], [9.421, 2.59, 17.858], [9.621, 0.16, 12.559], [5.138, 9.835, 16.547], [2.904, 1.522, 12.207], [8.929, 9.773, 18.054], [7.872, 1.706, 13.622], [6.292, 8.43, 16.486], [3.041, 0.508, 14.043], [10.428, 7.714, 16.235], [6.324, 0.063, 17.887], [0.474, 5.943, 16.395], [6.336, 3.557, 12.513], [6.472, 7.146, 14.093], [0.763, 2.255, 16.058], [3.812, 8.845, 15.592], [1.324, 6.154, 18.099], [9.744, 0.742, 15.334], [9.333, 5.494, 17.112]]}, "structure_after_r2SCAN": {"cell_angstrom": [10.5, 10.5, 29.0], "elements": "Si O Si O O Si Si O Si O O O O Si O Si O O O O Si O Si O O Si Si Si O O O O Si O O Si O O O Si O O O Si O Si O O O O O O O Si Si O O O O O O O Si Si Si O Si O O Si O O Hf Hf Hf Hf Hf O O O Hf Hf O Hf Hf O O O O O O Hf O O O O O O Hf Hf O Hf O O O O O O Hf O O O Hf O Hf O Hf Hf O O O O O Hf O Hf O O O O O Hf Hf O Hf Hf O O O O O O O O Dy Ti Ti Dy O O Ti O O O O Dy O O Ti O O Dy O O O O", "tags": "1111001010010000000001011110000101010010101000101011001100011111111100112221222221112211211212121111121211121212221211212212121212211221211121221111111111111111111111", "positions_angstrom": [[7.226, 4.806, 9.028], [4.245, 4.934, 14.807], [9.318, 0.97, 13.766], [8.448, 4.045, 13.512], [0.617, 8.298, 5.707], [5.634, 7.336, 8.388], [5.748, 4.463, 11.427], [6.863, 6.361, 8.837], [8.876, 9.825, 11.183], [8.092, 10.269, 7.783], [0.619, 5.64, 5.843], [4.843, 8.054, 9.608], [3.835, 1.949, 5.217], [0.667, 4.243, 6.673], [4.625, 6.351, 7.562], [8.202, 0.136, 6.189], [4.425, 3.103, 7.458], [7.179, 9.641, 5.377], [0.771, 4.534, 8.271], [8.822, 2.155, 8.418], [4.677, 1.736, 8.297], [6.069, 4.068, 9.884], [8.435, 2.931, 7.051], [2.155, 8.6, 9.729], [6.431, 5.89, 11.78], [3.045, 5.793, 11.442], [2.983, 0.96, 10.697], [1.352, 7.004, 6.303], [7.817, 1.752, 6.066], [5.42, 7.312, 5.216], [9.778, 3.491, 6.351], [10.115, 9.354, 10.219], [3.579, 0.453, 5.86], [0.317, 4.58, 14.405], [2.006, 3.444, 6.24], [3.572, 8.51, 10.512], [9.753, 10.49, 5.709], [1.272, 7.04, 7.936], [3.496, 7.354, 11.659], [5.799, 8.831, 5.782], [3.746, 10.006, 11.168], [2.869, 7.014, 5.754], [2.26, 0.654, 16.015], [7.788, 0.97, 8.832], [6.238, 1.427, 8.621], [0.658, 9.84, 6.205], [8.54, 4.772, 9.956], [2.009, 0.063, 5.65], [10.574, 6.346, 10.103], [0.725, 9.852, 7.814], [8.062, 0.472, 10.343], [7.83, 8.668, 11.643], [3.978, 0.544, 7.438], [3.627, 3.347, 6.063], [9.603, 5.425, 10.976], [1.609, 0.598, 9.915], [5.976, 8.555, 7.375], [4.214, 4.76, 5.464], [7.401, 4.099, 7.574], [2.065, 5.43, 12.662], [9.108, 6.316, 12.229], [3.948, 1.798, 9.723], [10.017, 3.836, 13.201], [1.196, 5.891, 9.054], [7.204, 3.027, 13.655], [4.185, 4.678, 11.603], [0.979, 9.699, 9.405], [10.362, 4.164, 11.671], [4.566, 9.791, 5.299], [4.319, 6.324, 5.959], [10.366, 2.257, 13.475], [2.529, 5.644, 9.917], [6.781, 4.536, 21.837], [9.368, 2.782, 22.936], [4.118, 9.785, 22.928], [2.689, 4.7, 18.047], [9.37, 9.782, 22.933], [8.221, 1.036, 23.361], [5.372, 6.283, 21.352], [2.65, 6.284, 21.548], [1.534, 4.535, 21.839], [5.444, 6.189, 19.094], [4.149, 4.521, 19.502], [0.032, 2.724, 19.228], [9.367, 6.281, 22.935], [5.412, 4.538, 23.312], [9.203, 7.679, 18.835], [4.045, 6.255, 17.624], [0.161, 8.037, 23.302], [1.272, 0.876, 19.718], [6.473, 3.34, 15.047], [1.534, 8.036, 21.832], [1.779, 4.448, 16.212], [8.22, 4.535, 23.363], [1.454, 9.615, 13.954], [0.161, 4.531, 23.309], [4.86, 0.946, 15.038], [9.324, 1.054, 19.429], [1.654, 8.837, 15.629], [2.449, 0.66, 18.071], [4.05, 1.18, 19.335], [6.783, 8.03, 21.833], [6.754, 2.864, 17.768], [2.647, 2.787, 21.552], [6.665, 1.076, 19.718], [2.077, 6.694, 15.099], [6.682, 4.592, 19.632], [0.123, 2.777, 21.353], [5.259, 2.837, 19.18], [7.902, 6.281, 21.542], [6.057, 8.097, 19.544], [5.368, 2.793, 21.352], [6.784, 1.035, 21.834], [2.647, 9.786, 21.54], [10.254, 9.563, 19.152], [5.41, 1.037, 23.3], [8.004, 1.126, 17.925], [5.355, 10.024, 19.206], [8.221, 8.028, 23.361], [1.392, 4.509, 19.67], [7.896, 2.787, 21.547], [2.971, 8.039, 23.359], [1.067, 9.668, 17.656], [4.118, 2.787, 22.938], [1.1, 8.034, 19.802], [1.532, 1.035, 21.834], [4.1, 3.138, 17.361], [2.971, 1.034, 23.359], [2.758, 2.855, 14.506], [0.12, 9.786, 21.348], [5.412, 8.036, 23.304], [4.569, 2.949, 15.456], [7.993, 4.456, 17.874], [2.97, 4.538, 23.369], [4.119, 6.286, 22.938], [0.046, 6.333, 19.314], [5.37, 9.781, 21.345], [3.924, 9.639, 17.8], [9.369, 4.538, 19.312], [6.733, 6.098, 17.46], [0.126, 6.28, 21.355], [1.531, 2.55, 17.87], [0.161, 1.03, 23.307], [7.894, 9.782, 21.551], [8.278, 7.804, 16.729], [2.444, 4.909, 14.37], [7.514, 7.093, 12.606], [5.047, 6.865, 15.606], [9.336, 2.728, 17.428], [9.506, -0.08, 12.564], [5.008, 9.932, 16.19], [2.73, 1.703, 12.056], [8.723, 9.797, 17.671], [7.785, 1.52, 13.612], [6.238, 8.634, 16.223], [3.034, 0.526, 13.748], [10.368, 7.765, 15.806], [6.14, 0.303, 17.473], [0.445, 5.992, 16.016], [6.191, 3.257, 12.414], [7.028, 7.065, 14.329], [0.759, 2.352, 15.737], [3.785, 8.774, 15.29], [1.247, 6.257, 17.72], [9.696, 0.704, 15.295], [9.25, 5.59, 16.697]]}, "notes_on_the_results": {"known_limit": "Where our DFT code holds a lanthanide's 4f shell in the core, it uses pslibrary's PAW files with an added f projector. That projector was set by agreement with VASP, so a repeat in VASP isn't wholly independent. "}, "run_times": ["melt and quench of 2 cells with the learned potential PET-MAD, 64 runs (166 atoms): 2,446 to 5,198 s each on 4 vCPUs (AMD EPYC, Intel Xeon).", "r²SCAN relaxation in our DFT code, 127 runs (166 atoms): 114 to 1,018 s each on 16 vCPUs (AMD EPYC, Intel Xeon).", "HSE06 single point in our DFT code, 4 runs (166 atoms): 541 to 1,932 s each on 16 vCPUs (AMD EPYC, Intel Xeon)."]}